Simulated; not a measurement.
{"formula": "Ce3GaBr3", "space_group": "Pm-3m", "property": "a calculation that gave no result", "of": {"calculation": "a calculation under pressure"}, "method": {"name": "a calculation under pressure, for the crystal as relaxed in r²SCAN+rVV10", "program": "The DFT code for the ground state"}, "notes": ["The remaining notes are on the crystal's structure and ground state.", "r²SCAN leaves the 4f electron of trivalent Ce at the Fermi level, which can make an insulator a metal. A partly filled 4f shell has several states in r²SCAN, and a calculation can end in one that is up to 0.1 eV per atom above the lowest.", "Without a U, r²SCAN+rVV10 can turn an insulating oxide or halide with moments into a metal.", "r²SCAN+rVV10 can give a metal moments that are too large, or that the real one lacks, and can choose the wrong order."], "caution": "The crystal's structure or ground state is in some doubt; see the notes after the results.", "structure": {"cell": {"a": 6.044}, "sites": [["Ce", "3c", 0, 0.5, 0.5], ["Ga", "1b", 0.5, 0.5, 0.5], ["Br", "3d", 0.5, 0, 0]], "relaxed_in": "r²SCAN+rVV10", "starting_structure": "a measured one from the Crystallography Open Database"}, "ground_state": {"method": "r²SCAN+rVV10", "program": "dft", "energy_above_hull_meV_per_atom": 0, "magnetic_order": "antiferromagnetic", "kind_of_order_is_decided_in_this_method": false}, "notes_on_the_results": {"notes": ["In a strained cell, the electrons did not reach self-consistency.", "The remaining notes are on the crystal's structure and ground state.", "The magnetic order is undecided, since the lowest states are too close to rank with confidence."]}, "run_times": {"this_calculation": ["r²SCAN+rVV10 relaxation in a fixed cell, with its SCF unconverged, 6 runs (14 atoms, 6×6×6 k-mesh, spin-polarised): 9.3 to 15 min each on 16 vCPUs (AMD EPYC), summing to 71 min.", "r²SCAN+rVV10 relaxation in a fixed cell, with its SCF unconverged (14 atoms, 6×6×6 k-mesh, spin-polarised): 66 min on 32 vCPUs (AMD EPYC).", "r²SCAN+rVV10 relaxation in a fixed cell, 2 runs (14 atoms, 6×6×6 k-mesh, spin-polarised, 3 steps): 62 to 72 min each on 32 vCPUs (AMD EPYC).", "Together these used 126 vCPU-hours."]}}